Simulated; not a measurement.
{"formula": "MgPdCuAu", "space_group": "Pmmm", "property": "orbital make-up of the electronic states", "method": {"name": "r²SCAN, with Löwdin's projections of the states", "program": "our DFT code", "known_error": "In our tests on 61 crystals, our DFT code and VASP agreed within 0.05 eV on a centre and 1 point on a share nine times in ten, but another choice of orbitals often changes a share by 10 to 60% of itself, and typically moves a centre by 0.1 eV, or by 0.3 for an early metal's d and 0.7 for a metal's p."}, "notes": ["Our DFT code projects the states on free atoms' orbitals, made orthogonal by Löwdin's method, and our own script averages over energy, so counts and shares are approximate.", "A shell's centre is the mean energy of the middle 80% of its filled states, over all its element's atoms, and its marks are the means around their 10% and 90% points. Its count includes its share of the bonds, so a formally empty shell has one too.", "Energies are from the Fermi level, and states are counted down to −12 eV. A shell may have gaps between its marks, so its centre is a mean and needn't be a level. Weight in a distant band can pull a mark far out, and the centre too.", "Densities of states are of both spins, and are converged to about 5%, except beside narrow peaks and in dips. Those at the Fermi level are averaged over about 0.1 eV, so beside a steep edge they take in its tail.", "These states are calculated without spin–orbit coupling, which would split Au 5d."], "caution": "Some of these results are doubtful; see the notes after them.", "structure": {"cell": {"a": 3.717, "b": 3.95, "c": 4.057}, "sites": [["Mg", "1a", 0, 0, 0], ["Pd", "1f", 0.5, 0.5, 0], ["Cu", "1g", 0, 0.5, 0.5], ["Au", "1d", 0.5, 0, 0.5]], "relaxed_in": "r²SCAN", "starting_structure": "a calculated one from the Alexandria database"}, "values": {"filled_shells": {"Pd 4d": {"electrons_per_atom": 9.6, "centre_eV": -3.15, "lower_mark_eV": -5.3, "upper_mark_eV": -1.8}, "Cu 3d": {"electrons_per_atom": 9.8, "centre_eV": -2.73, "lower_mark_eV": -4.2, "upper_mark_eV": -1.8}, "Au 5d": {"electrons_per_atom": 9.8, "centre_eV": -5.22, "lower_mark_eV": -6.2, "upper_mark_eV": -2.8}}, "states_at_the_fermi_level_per_eV_per_atom": 0.19, "mean_states_per_eV_per_atom_in_ranges_from_the_fermi_level": {"−1.5 to 0 eV": 0.31, "−0.3 to 0 eV": 0.18, "0 to 0.3 eV": 0.24, "0 to 1.5 eV": 0.29}, "shares_at_the_fermi_level_percent": {"Pd 4d": 11, "Cu 3d": 9, "Au 5d": 5, "the rest": 75}, "states_at_the_fermi_level_per_eV_per_atom_of_its_element": {"Pd 4d": 0.088, "Cu 3d": 0.067, "Au 5d": 0.04}}, "ground_state": {"method": "r²SCAN", "program": "our DFT code", "energy_above_hull_meV_per_atom": 0, "magnetic_order": "none"}, "notes_on_the_results": {"notes": ["Within 1.5 eV of the Fermi level the density of states, per eV and atom and averaged over about 0.1 eV, is highest (0.90) at the lower end of that range. Within 1.5 eV of the Fermi level it is lowest (0.17) at −0.30 eV.", "The rest of the states lies in shells that aren't named, such as most elements' outer s, or in no orbital, as between the atoms. At the Fermi level it is so large that the named shells are a poor description. Most metals' empty p shells aren't projected on, so their neighbours' counts and shares take in part of that weight."]}, "run_times": {"this_property": ["Our DFT code, r²SCAN single point with density of states (4 atoms, 810 k-points, 4,896-point k-mesh for the density of states): 38 s on 4 vCPUs (AMD EPYC)."]}}